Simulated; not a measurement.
{"formula": "GdYb2VO6", "space_group": "C2/m", "property": "electric field gradients and quadrupole couplings", "method": {"name": "r²SCAN+U (U = 1 eV on V)", "program": "dft", "known_error": "In our tests on 74 crystals, none a known magnet or with a U, 83 quadrupole couplings lay typically 10% from the measured ones, but small ones can be far off, and in four salts with nearly degenerate d orbitals Fe's Mössbauer splittings were mostly 1.6 to 3 times too large."}, "notes": ["The gradients are for atoms at rest. Vzz is the tensor's principal value of largest size. A coupling is the size of eQVzz/h, for the isotope's tabulated quadrupole moment Q (Stone, IAEA, INDC(NDS)-0833, 2021). A site's number counts its element's sites in the structure's order.", "Spin–orbit coupling is left out, which can move the gradients at and beside Gd and Yb. In our tests it moved some heavy elements' by next to nothing, and Bi's in Bi₂Se₃ by over half.", "The gradient at Gd is less sure than the known error says: in our tests on three metals, Gd's was 0.4 to 1.6 times the measured one.", "The gradients are those of the magnetic state, whose order, uneven filling of the orbitals or slight distortion can give a site a gradient or an asymmetry that the structure's symmetry forbids. Where it makes a site's atoms differ, the largest is given. An NQR line leaves out the hyperfine field of that order, which would split it.", "The remaining notes are on the crystal's structure and ground state.", "r²SCAN binds trivalent Yb too weakly, by about 0.6 eV for each Yb atom beyond its usual error, and divalent YbCl₂ by 0.4, in our tests against measurement. It also puts Yb's filled 4f levels too high, which narrows the gap of a compound of divalent Yb or closes it.", "r²SCAN+U can choose the wrong magnetic order, or give one to a crystal that really has none."], "caution": "Some of these results are doubtful; see the notes after them.", "values": {"sites": {"Gd": {"Vzz_1e21_V_per_m2": -16.6, "asymmetry": 0.93, "isotope": "155Gd", "quadrupole_coupling_size_MHz": 508, "highest_NQR_line_MHz": 288}, "Yb": {"Vzz_1e21_V_per_m2": null}, "V": {"Vzz_1e21_V_per_m2": 9.15, "asymmetry": 0.09, "Vzz_axis": "towards a neighbouring O", "isotope": "51V", "quadrupole_coupling_size_MHz": 11.5, "highest_NQR_line_MHz": 2.46}, "O1": {"Vzz_1e21_V_per_m2": -2.04, "asymmetry": 1.0, "isotope": "17O", "quadrupole_coupling_size_MHz": 1.26, "highest_NQR_line_MHz": 0.334}, "O2": {"Vzz_1e21_V_per_m2": 1.41, "asymmetry": 1.0, "isotope": "17O", "quadrupole_coupling_size_MHz": 0.876, "highest_NQR_line_MHz": 0.232}}}, "structure": {"cell": {"a": 9.592, "b": 5.685, "c": 5.606, "beta": 123.25}, "sites": [["Gd", "2a", 0, 0, 0], ["Yb", "4i", 0.2465, 0, 0.7084], ["V", "2d", 0, 0.5, 0.5], ["O", "4i", 0.2805, 0, 0.1472], ["O", "8j", 0.0781, 0.2613, 0.3477]], "relaxed_in": "r²SCAN+U (U = 1 eV on V)", "starting_structure": "a calculated one from the Alexandria database"}, "ground_state": {"method": "r²SCAN+U", "program": "dft", "energy_above_hull_meV_per_atom": 158, "magnetic_order": "ferrimagnetic", "kind_of_order_is_decided_in_this_method": false}, "notes_on_the_results": {"notes": ["In 10²¹ V/m², Vzz comes out as −13.3 (asymmetry 0.92) at Yb. That isn't given as a value, since the f shell may be partly filled, and this calculation can't be relied on for which of its orbitals are filled.", "At V, a coarser mesh of k-points changes the gradient by 5%.", "By Löwdin's projections, V's d orbitals hold 3.13 electrons, and dxy + dx²−y² − (dxz + dyz)/2 − dz² is +0.61, with z along the axis of Vzz. These counts move charge from anions to cations, so they compare only between sites with like neighbours, and to about 0.03 electron. A positive imbalance makes Vzz more positive, but uneven p orbitals, which aren't counted, often outweigh it.", "At Gd, O1 and O2, a coarser mesh of k-points may change the gradient by up to a quarter, or by 0.04 × 10²¹ V/m² where it is small.", "Where the asymmetry is near 1, Vzz's sign and axis say little.", "The remaining notes are on the crystal's structure and ground state.", "The magnetic order is undecided, since the lowest states are too close to rank with confidence.", "Against the structure on which the magnetic orders were first compared, the lowest one's relaxation strains the crystal by up to 1.8% and shifts atoms by up to 0.06 Å.", "The electrons with a U may settle in several states, and this is the lowest that a search found in this cell.", "The crystal comes out as a metal with its U, which suits insulators: a U favours moments, and an order of charges or orbitals that would open a gap can be missed."]}, "run_times": {"this_property": ["r²SCAN+U single point with electric field gradients, 2 runs (10 atoms, spin-polarised): 8.2 min (3,150 k-points) and 8.5 min (1,452 k-points) on 16 vCPUs (Intel Xeon).", "r²SCAN+U single point (10 atoms, 768 k-points, spin-polarised): 2.6 min on 16 vCPUs (Intel Xeon).", "Together these used 5.2 vCPU-hours."]}}